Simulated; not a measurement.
{"formula": "C3H7NO2S", "space_group": "P2_12_12_1", "property": "refractive index and optical absorption", "method": {"name": "r²SCAN+rVV10 by independent particles, moved to HSE06's gap, without excitons, local fields, phonons or spin–orbit coupling", "program": "dft", "known_error": "In our tests on three crystals of molecules or rare-gas atoms the refractive index was 6 to 9% too high, partly because their relaxed cells are denser than the measured ones."}, "notes": ["The onsets rest on HSE06's gap, which is too narrow in such crystals, and leave out excitons, which lower a real edge and so take back much of that error, or reverse it. In our two tests, that gap lay 0.3 and 0.4 eV above the measured edge of absorption.", "Coordinates of k are in the reciprocal axes of the conventional cell.", "The remaining notes are on the crystal's structure and ground state.", "In a crystal of molecules, the gap in r²SCAN+rVV10 was typically 35 to 45% narrower than by G₀W₀ in our tests."], "structure": {"cell": {"a": 5.388, "b": 8.068, "c": 11.86}, "sites": [["C", "4a", 0.109, 0.1153, 0.1808], ["C", "4a", 0.1733, 0.5957, 0.3227], ["C", "4a", 0.2489, 0.4376, 0.3837], ["H", "4a", 0.0146, 0.2642, 0.8697], ["H", "4a", 0.0505, 0.5626, 0.8965], ["H", "4a", 0.1002, 0.8306, 0.0143], ["H", "4a", 0.2043, 0.3305, 0.3318], ["H", "4a", 0.2436, 0.5882, 0.2365], ["H", "4a", 0.2333, 0.85, 0.3359], ["H", "4a", 0.2504, 0.7508, 0.4606], ["O", "4a", 0.2015, 0.2291, 0.121], ["O", "4a", 0.2278, 0.0169, 0.2415], ["N", "4a", 0.2095, 0.2578, 0.876], ["S", "4a", 0.1052, 0.4115, 0.522]], "relaxed_in": "r²SCAN+rVV10", "starting_structure": "a measured one from the Crystallography Open Database"}, "values": {"refractive_index_at_long_wavelengths": 1.67, "electronic_permittivity": 2.78, "refractive_index_at_589_nm": 1.69, "birefringence_at_long_wavelengths": 0.006, "birefringence_at_589_nm": 0.004, "abbe_number": 48, "onset_of_direct_absorption_at_1_per_μm_eV": 6.22, "onset_above_band_gap_eV": 0.06, "onset_of_direct_absorption_at_10_per_μm_eV": 6.38, "direct_absorption_at_589_nm_per_μm": 0, "efficiency_of_an_ideal_solar_cell_0.5_μm_thick_by_direct_absorption_percent": 0.0}, "ground_state": {"method": "r²SCAN+rVV10", "program": "dft", "energy_above_hull_meV_per_atom": 119, "magnetic_order": "none"}, "notes_on_the_results": {"notes": ["Every transition is moved up by 1.07 eV, which makes the least direct gap 6.20 eV, as in HSE06. The band gap in HSE06 is 6.16 eV, and without phonons nothing is absorbed between the two.", "The transition across r²SCAN+rVV10's least direct gap, at a point near k = (0.28, 0.19, 0), is weak: its Kane energy 2|p|²/m is 0.10 eV, as a mean over polarisations (0.07 along a, 0.16 along b and 0.06 along c). The first transition at that point whose mean Kane energy is 1 eV or more lies 0.83 eV higher.", "The polarisations' onsets lie close together: their spread, from where one reaches 1 per μm to where all do, is 0.03 eV.", "Up to 13 eV, the mean ε₂, smoothed by 0.1 eV, has 5 peaks, of which the lowest in energy and the most prominent are 1.9 at 7.0 eV, 3.0 at 7.6 eV, 2.4 at 8.7 eV and 2.9 at 10.4 eV."]}, "run_times": {"this_property": ["HSE06 single point with band energies (56 atoms, 18 k-points, bands at 10 k-points): 65 s on 16 vCPUs (AMD EPYC).", "r²SCAN+rVV10 single point with independent-particle optics (56 atoms, 36 k-points, 18-point k-mesh for the optics, 213 bands, k·p interpolation between the k-points): 33 s on 16 vCPUs (AMD EPYC).", "r²SCAN+rVV10 single point with independent-particle optics (56 atoms, 36 k-points, 1 k-point for the optics, 89 empty bands): 29 s on 16 vCPUs (AMD EPYC).", "Together these used 34 vCPU-minutes."]}}